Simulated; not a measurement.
{"formula": "LaNb2N4", "space_group": "Cmcm", "property": "Bader charges", "method": {"name": "r²SCAN, with Bader's analysis of the density", "program": "our DFT code", "known_error": "In our tests on over 100 crystals, our DFT code's and VASP's mean charges of an element differed by 0.01 e in the median, and by about 0.3 e at most, in perchlorates, where our DFT code's match a calculation with all the electrons."}, "notes": ["Sites are numbered by element in the order of the structure's list, and are given only where an element's atoms differ by 0.05 e or more.", "A Bader charge is not an oxidation state: in a salt it's usually smaller, and in an alloy it also counts how the atoms share the space.", "Our own script averages the atoms' charges, and gives any maximum of the density on a bond between two like atoms of a non-metal or metalloid to those atoms.", "Electrons between the atoms, as in an electride, count as an atom's unless the density has a maximum there."], "structure": {"cell": {"a": 3.204, "b": 10.344, "c": 10.552}, "sites": [["La", "4c", 0, 0.1148, 0.25], ["Nb", "8f", 0, 0.3702, 0.064], ["N", "4a", 0, 0, 0], ["N", "4c", 0, 0.4262, 0.25], ["N", "8f", 0, 0.2653, 0.6059]], "relaxed_in": "r²SCAN", "starting_structure": "a calculated one from the Open Quantum Materials Database"}, "values": {"mean_charges_e": {"La": 1.87, "Nb": 2.29, "N": -1.61}, "charges_of_unlike_sites_e": {"N1": -1.7, "N2": -1.54, "N3": -1.61}, "mean_basin_volumes_Å3": {"La": 16.8, "Nb": 10.3, "N": 12.5}}, "ground_state": {"method": "r²SCAN", "program": "our DFT code", "energy_above_hull_meV_per_atom": 0, "magnetic_order": "none"}, "run_times": {"this_property": ["Our DFT code, r²SCAN single point with Bader charges (14 atoms, 576 k-points): 13 s on 16 vCPUs (AMD EPYC)."]}}